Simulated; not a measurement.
{"formula": "Y2Cu4GeSi3", "space_group": "P-4m2", "property": "relaxed structure and formation energy", "method": {"name": "r²SCAN", "program": "dft", "known_error": "On alloys and other crystals with few anions or none in our tests, it missed measured formation enthalpies by 0.05 eV per atom and volumes by 1.5% on average. Its competing phases and elements may have used any of our builds. Put on one zero, their energies agreed within 0.13 meV per atom in nine of ten, but about one magnetic run in fifty ended in another state."}, "notes": ["A learned potential took the relaxation's first steps, and DFT finished it. No distortion of lower symmetry was looked for, except any that an order of spins or orbitals brings, so the crystal may be unstable against one.", "The hull is built from a list of measured and predicted phases of these elements, in the same method. Most of those were relaxed by a learned potential and then loosely by DFT, which in a few left the potential's cell as it was.", "In our tests the cohesive energies of 22 transition metals missed by 0.4 eV per atom on average, and a compound carries its elements' errors in proportion.", "The states at the Fermi level are averaged over about 0.1 eV.", "A label such as Cu1 counts that element's sites, in the structure's order.", "The formation energy is relative to hcp Y (ferromagnetic in r²SCAN, unlike the real metal; the moments lower that metal by about 40 meV per Y atom), fcc Cu, diamond Ge and diamond Si.", "Our list of phases has no other structure of this formula, so none was compared."], "structure": {"cell": {"a": 4.013, "c": 9.89}, "sites": [["Y", "2g", 0, 0.5, 0.2435], ["Cu", "1a", 0, 0, 0], ["Cu", "1b", 0.5, 0.5, 0], ["Cu", "2g", 0, 0.5, 0.6367], ["Ge", "1c", 0.5, 0.5, 0.5], ["Si", "1d", 0, 0, 0.5], ["Si", "2g", 0, 0.5, 0.8704]], "relaxed_in": "r²SCAN", "before_relaxation": {"source": "a calculated one from the Alexandria database", "space_group": "P-4m2", "cell": {"a": 4.033, "c": 9.99}, "sites": [["Y", "2g", 0, 0.5, 0.2437], ["Cu", "1a", 0, 0, 0], ["Cu", "1b", 0.5, 0.5, 0], ["Cu", "2g", 0, 0.5, 0.6379], ["Ge", "1c", 0.5, 0.5, 0.5], ["Si", "1d", 0, 0, 0.5], ["Si", "2g", 0, 0.5, 0.8699]]}}, "values": {"formation_energy_eV_per_atom": -0.539, "energy_above_hull_meV_per_atom": 73, "cohesive_energy_eV_per_atom": 4.71, "band_gap_eV": 0.0, "states_at_fermi_level_per_eV_per_atom": 0.33, "unenhanced_sommerfeld_coefficient_mJ_per_K2_per_mol_of_atoms": 0.78, "density_g_per_cm3": 6.14, "volume_Å3_per_atom": 15.93, "magnetic_order": "none", "dimensions_of_bonding": 3, "is_polar": false, "nearest_neighbours_Å": {"Cu–Si": 2.31, "Cu–Ge": 2.42, "Y–Si": 3.05}, "neighbours": {"Y": "6 Si (4 at 3.05 and 2 at 3.23 Å), 8 Cu (4 at 3.08 and 4 at 3.14 Å) and 2 Ge at 3.23 Å [1 more Si at 3.69 Å]", "Cu1 and Cu2": "4 Si at 2.38 Å, 4 Cu at 2.84 Å and 4 Y at 3.14 Å", "Cu3": "3 Si (1 at 2.31 and 2 at 2.42 Å), 2 Ge at 2.42 Å and 4 Y at 3.08 Å", "Ge": "4 Cu at 2.42 Å, 4 Si at 2.84 Å and 4 Y at 3.23 Å [distorted cuboctahedron]", "Si1": "4 Cu at 2.42 Å, 4 Ge at 2.84 Å and 4 Y at 3.23 Å [distorted cuboctahedron]", "Si2": "5 Cu (1 at 2.31 and 4 at 2.38 Å) and 4 Y at 3.05 Å"}, "shortest_distances_of_other_pairs_Å": {"Si–Si": 3.82}, "lowest_mixture_of_other_formulas": [{"formula": "YCu2Si2", "space_group": "I4/mmm", "share_of_atoms": 0.75, "formation_energy_eV_per_atom": -0.632, "structure_is_from": "the Materials Project"}, {"formula": "YCu2Ge2", "space_group": "I4/mmm", "share_of_atoms": 0.25, "formation_energy_eV_per_atom": -0.552, "structure_is_from": "the Materials Project"}], "energy_above_that_mixture_meV_per_atom": 73}, "notes_on_the_results": {"notes": ["No lower state came from starting with parallel spins."]}, "run_times": {"relaxation_and_ground_state": ["The learned potential PET-MAD, first guess at the structure, which DFT may not use (10 atoms): 14 s on 4 vCPUs (AMD EPYC).", "r²SCAN single point, 5 runs (10 atoms): from 7 s (196 k-points, light settings) to 24 s (588 k-points) on 4 vCPUs (AMD EPYC), summing to 69 s.", "r²SCAN relaxation, 2 runs (10 atoms): 9 s (256 k-points, 5 steps) and 19 s (588 k-points, 6 steps) on 16 vCPUs (AMD EPYC).", "r²SCAN single point with band energies (10 atoms, 294 k-points, bands at 148 k-points): 12 s on 16 vCPUs (AMD EPYC).", "Together these used 16 vCPU-minutes."]}}